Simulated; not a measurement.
{"material": "amorphous SiO₂/largely crystalline HfO₂ with an oxide layer of 50% In and 50% Li, at 3.6×10¹⁴ cations/cm²", "family": "thinner and thicker dipole layers between amorphous silica and largely crystalline hafnia", "design": {"dopant": "Li", "codopant": "In", "share": 50, "cations": 4}, "added_cations_1e14_per_cm2": {"In": 1.81, "Li": 1.81}, "method": "Learned potentials made this structure. NEP89 quenched the two films, and PET-MAD relaxed them, and then, with every mass set to 25 u, melted the middle of the stack at 5000 K, held it at 3200 K for 4.5 ps, cooled it to 1400 K in 9 ps and then to 100 K, and relaxed it. r²SCAN at 500 eV (PAW, Γ point, dipole correction) then relaxed it for up to 12 steps, towards 0.12 eV/Å. Atoms tagged 0 stayed where the potentials put them, and those tagged 2 moved as one body. The undoped stacks' and crystalline oxides' values were calculated beforehand in the DFT code, with the same PAW files. A threshold shift is the vacuum step of a blank, which is the same stack with a layer of HfO₂, less this stack's. The blank's layer has as many cations as this one. What HSE06 adds to the blank is taken from a blank with eight. No cell was tested for whether bonds still join the silica to the hafnia.", "check_against_measurements": "At this dose the method failed its check. With La, Al and Y, mean shifts from the blank were 0.165 V off, where predicting no shift gives 0.166, though the three came out in the measured order. From the stack with no layer, which wasn't the check's zero, they were 0.05 V off. The measured values were interpolated or scaled from other doses, and the other elements and quantities are unchecked at this one. No measured shift was compared for In. No measured shift was compared for Li.", "limits": "There is no silicon channel, gate metal or fixed charge, and the layer was put at the interface by hand. The potentials have no explicit long-range electrostatics. PET-MAD's energies favour large dipoles more than r²SCAN's do, so it probably exaggerates differences between layers. The slab's free faces can set its gap. The melt's height is fixed by an assumed volume for each oxide, which the added thickness mostly repeats.", "note": "This is one small glass. Its step scatters from glass to glass by 0.6 to 1.2 V, depending on the layer, so only the mean of many is a prediction. A state's shares are as the DFT code divides it among the atoms, and another division would give other shares.", "zero_of_the_shifts": "The blank only adds HfO₂ to HfO₂, which should shift nothing, yet its vacuum step lies 0.21 ± 0.05 V from that of the stack with no layer, for an unknown cause. So the zero of these shifts is unsure by about that much, and those from the blank were mostly more negative than the measured ones.", "threshold_shift_of_all_cells_V": {"mean": -0.477, "standard_error": 0.083, "cells": 128, "mean_from_the_stack_with_no_layer": -0.264}, "r2SCAN": {"vacuum_step_hafnia_less_silica_eV": -0.31, "slab_gap_eV": 3.162, "highest_filled_state_shares": {"O": 0.94, "Si": 0.0, "Hf": 0.06, "In": 0.0, "Li": 0.0}, "lowest_empty_state_shares": {"O": 0.53, "Si": 0.05, "Hf": 0.07, "In": 0.35, "Li": 0.01}, "threshold_shift_V": -1.081, "largest_force_left_eV_per_angstrom": 0.114, "dopants": {"In": {"effective_coordination_number": 4.27, "oxygen_bond_angstrom": 2.11, "share_of_its_oxygens_on_Si": 0.56, "share_of_its_oxygens_on_Hf": 0.67}, "Li": {"effective_coordination_number": 2.82, "oxygen_bond_angstrom": 1.977, "share_of_its_oxygens_on_Si": 0.67, "share_of_its_oxygens_on_Hf": 0.67}}, "Si_O_Si_bridges": 41, "oxygens_on_one_Si": 14, "O_O_bonds": 0}, "structure_from_the_learned_potentials": {"cell_angstrom": [10.5, 10.5, 28.0], "elements": "O O O O O O O O O O Si O O Si O Si O Si Si Si O O Si O Si Si O O O O O O O O O Si Si Si Si O O O O Si Si Si Si O O O O O O Si O Si Si Si O Si Si O O O Si O O O O O O O O O Hf O O Hf O O O O Hf Hf O Hf Hf O O O O O O O Hf Hf Hf O O O Hf O O O O Hf O O O O O Hf Hf O O O O Hf O O O Hf Hf O O Hf Hf O O O Hf O Hf O O Hf Hf O Hf O Hf O O O O O In Li Li In O O", "tags": "11111101011001100110110011000111111010000000110010101101010001010100000021221212222211112112111112211221111222121222221121212211222221111121221111111111", "positions_angstrom": [[5.406, 3.72, 13.153], [3.163, 5.112, 13.648], [9.521, 10.181, 11.085], [1.282, 0.632, 10.33], [9.862, 5.371, 11.209], [8.593, 3.748, 12.784], [4.453, 9.65, 6.991], [10.22, 0.195, 13.711], [8.537, 1.467, 6.542], [7.978, 7.185, 10.617], [1.701, 4.976, 14.417], [7.376, 3.233, 5.229], [0.946, 4.693, 7.231], [3.62, 0.573, 14.157], [5.812, 0.128, 10.801], [6.876, 3.673, 9.152], [5.668, 2.308, 6.754], [3.12, 8.826, 16.1], [1.519, 2.254, 10.604], [7.638, 4.477, 6.27], [7.527, 4.666, 10.223], [6.97, 2.141, 9.752], [7.037, 1.801, 6.014], [3.736, 7.984, 9.05], [0.829, 1.205, 14.385], [10.456, 10.334, 9.78], [4.227, 7.091, 6.643], [0.634, 2.072, 6.822], [2.06, 8.692, 7.124], [8.888, 8.586, 13.042], [0.595, 4.768, 13.295], [3.59, 5.53, 10.156], [7.666, 0.509, 12.697], [0.213, 2.824, 11.467], [8.534, 5.867, 15.211], [10.15, 5.696, 7.255], [6.799, 7.382, 11.748], [1.544, 3.213, 7.56], [5.978, 0.838, 9.401], [6.539, 0.26, 5.637], [0.088, 8.867, 8.956], [5.784, 6.479, 8.619], [7.687, 3.846, 7.768], [4.573, 2.698, 7.88], [6.167, 10.359, 12.347], [4.569, 6.725, 9.711], [0.469, 8.68, 7.374], [9.09, 5.178, 6.129], [6.381, 8.788, 12.453], [5.279, 3.87, 8.794], [5.37, 7.032, 11.079], [10.352, 9.984, 6.599], [2.886, 2.642, 11.335], [9.124, 10.093, 12.654], [9.738, 0.863, 8.729], [10.066, 4.124, 12.226], [5.798, 6.813, 7.012], [8.736, 5.81, 10.162], [4.536, 1.378, 8.836], [9.944, 0.983, 7.129], [3.575, 8.362, 7.461], [7.076, 6.464, 13.035], [6.461, 5.6, 6.183], [1.231, 0.758, 15.932], [6.073, 9.755, 6.854], [3.208, 9.528, 14.622], [9.519, 5.755, 8.748], [6.605, 8.215, 6.702], [3.15, 3.108, 7.219], [6.627, 10.364, 8.27], [1.504, 2.949, 9.148], [10.481, 7.232, 6.857], [4.617, 1.214, 20.954], [0.97, 6.59, 18.074], [1.114, 7.935, 22.343], [1.112, 9.189, 20.76], [10.066, 9.382, 18.684], [6.363, 5.35, 21.243], [1.655, 8.94, 16.838], [1.117, 6.463, 20.955], [6.363, 3.976, 22.713], [8.111, 9.191, 20.76], [9.864, 5.352, 21.243], [4.616, 2.683, 22.345], [7.504, 3.222, 15.436], [9.32, 2.977, 16.076], [4.302, 3.888, 14.986], [4.027, 4.703, 16.956], [8.114, 6.466, 20.953], [6.119, 8.007, 18.031], [4.782, 1.821, 17.934], [1.117, 3.937, 20.763], [5.838, 5.155, 18.921], [8.72, 6.872, 18.142], [1.872, 4.791, 17.411], [1.58, 8.426, 18.857], [2.936, 1.143, 17.459], [2.866, 1.536, 22.771], [2.864, 3.976, 22.721], [2.208, 1.141, 13.524], [10.114, 10.015, 16.784], [9.859, 1.537, 22.77], [2.866, 6.787, 22.771], [2.401, 2.942, 18.145], [4.042, 9.906, 16.927], [6.046, 9.911, 17.193], [6.22, 8.818, 15.397], [6.364, 9.227, 22.718], [8.115, 1.219, 20.945], [4.614, 6.465, 20.952], [2.415, 0.013, 18.979], [9.862, 0.101, 21.244], [4.47, 3.643, 18.722], [6.363, 6.784, 22.77], [9.864, 6.787, 22.769], [4.62, 9.19, 20.758], [4.611, 3.938, 20.762], [2.864, 0.101, 21.243], [3.371, 7.812, 18.942], [9.359, 1.349, 17.041], [1.113, 1.214, 20.96], [9.904, 6.46, 16.637], [4.616, 7.935, 22.343], [8.077, 9.636, 17.057], [2.864, 9.228, 22.712], [8.114, 2.685, 22.339], [4.635, 6.625, 18.074], [6.594, 10.281, 19.074], [8.114, 3.943, 20.757], [6.369, 1.534, 22.768], [8.113, 7.935, 22.344], [9.863, 3.978, 22.714], [6.366, 0.098, 21.242], [10.323, 4.384, 17.101], [10.467, 2.554, 14.528], [7.201, 4.684, 14.092], [8.029, 8.578, 18.788], [9.779, 8.295, 15.76], [1.114, 2.686, 22.347], [3.796, 7.376, 16.245], [2.865, 5.348, 21.248], [9.859, 9.228, 22.715], [2.207, 3.784, 15.444], [3.075, 5.235, 19.092], [4.915, 0.431, 13.181], [1.274, 6.05, 15.538], [7.921, 7.94, 14.707], [5.134, 7.212, 14.919], [7.822, 2.315, 11.833], [3.932, 4.324, 11.747], [5.634, 5.352, 15.161], [4.026, 1.696, 15.287]]}, "structure_after_r2SCAN": {"cell_angstrom": [10.5, 10.5, 28.0], "elements": "O O O O O O O O O O Si O O Si O Si O Si Si Si O O Si O Si Si O O O O O O O O O Si Si Si Si O O O O Si Si Si Si O O O O O O Si O Si Si Si O Si Si O O O Si O O O O O O O O O Hf O O Hf O O O O Hf Hf O Hf Hf O O O O O O O Hf Hf Hf O O O Hf O O O O Hf O O O O O Hf Hf O O O O Hf O O O Hf Hf O O Hf Hf O O O Hf O Hf O O Hf Hf O Hf O Hf O O O O O In Li Li In O O", "tags": "11111101011001100110110011000111111010000000110010101101010001010100000021221212222211112112111112211221111222121222221121212211222221111121221111111111", "positions_angstrom": [[5.423, 3.503, 13.021], [3.213, 4.854, 13.578], [9.559, 10.123, 11.092], [1.333, 0.565, 10.247], [9.887, 5.254, 11.199], [8.607, 3.518, 12.667], [4.453, 9.65, 6.991], [10.223, -0.165, 13.737], [8.537, 1.467, 6.542], [7.972, 7.086, 10.629], [1.764, 4.641, 14.333], [7.376, 3.233, 5.229], [0.946, 4.693, 7.231], [3.61, 0.227, 14.09], [5.858, 0.108, 10.788], [6.876, 3.673, 9.152], [5.668, 2.308, 6.754], [3.197, 8.369, 15.924], [1.54, 2.177, 10.564], [7.638, 4.477, 6.27], [7.545, 4.623, 10.229], [6.981, 2.129, 9.716], [7.037, 1.801, 6.014], [3.736, 7.984, 9.05], [0.858, 0.856, 14.359], [10.464, 10.316, 9.769], [4.227, 7.091, 6.643], [0.634, 2.072, 6.822], [2.06, 8.692, 7.124], [8.83, 8.336, 12.936], [0.625, 4.5, 13.235], [3.485, 5.478, 10.038], [7.685, 0.282, 12.7], [0.176, 2.658, 11.366], [8.596, 5.462, 15.097], [10.15, 5.696, 7.255], [6.77, 7.175, 11.745], [1.544, 3.213, 7.56], [5.978, 0.838, 9.401], [6.539, 0.26, 5.637], [0.088, 8.867, 8.956], [5.784, 6.479, 8.619], [7.687, 3.846, 7.768], [4.573, 2.698, 7.88], [6.182, 10.185, 12.305], [4.522, 6.658, 9.681], [0.469, 8.68, 7.374], [9.09, 5.178, 6.129], [6.312, 8.612, 12.294], [5.279, 3.87, 8.794], [5.35, 6.719, 11.081], [10.352, 9.984, 6.599], [2.872, 2.58, 11.338], [9.12, 9.852, 12.633], [9.738, 0.863, 8.729], [10.071, 3.952, 12.154], [5.798, 6.813, 7.012], [8.763, 5.744, 10.172], [4.536, 1.378, 8.836], [9.944, 0.983, 7.129], [3.575, 8.362, 7.461], [7.008, 6.254, 13.046], [6.461, 5.6, 6.183], [1.301, 0.34, 15.866], [6.073, 9.755, 6.854], [3.224, 9.164, 14.486], [9.519, 5.755, 8.748], [6.605, 8.215, 6.702], [3.15, 3.108, 7.219], [6.627, 10.364, 8.27], [1.504, 2.949, 9.148], [10.481, 7.232, 6.857], [4.723, 0.529, 20.853], [1.022, 6.07, 18.002], [1.221, 7.25, 22.242], [1.218, 8.504, 20.659], [10.164, 8.902, 18.582], [6.47, 4.666, 21.142], [1.757, 8.476, 16.719], [1.223, 5.779, 20.855], [6.469, 3.291, 22.612], [8.217, 8.506, 20.66], [9.97, 4.667, 21.142], [4.723, 1.999, 22.244], [7.49, 2.818, 15.258], [9.28, 2.54, 15.994], [4.334, 3.505, 14.85], [4.053, 4.195, 16.83], [8.22, 5.782, 20.852], [6.238, 7.476, 17.779], [4.868, 1.26, 17.854], [1.224, 3.253, 20.662], [5.915, 4.583, 18.738], [8.777, 6.361, 18.022], [1.923, 4.266, 17.334], [1.727, 7.869, 18.721], [3.02, 0.596, 17.4], [2.972, 0.851, 22.67], [2.97, 3.292, 22.621], [2.204, 0.802, 13.446], [10.204, 9.559, 16.686], [9.966, 0.852, 22.67], [2.972, 6.102, 22.67], [2.45, 2.391, 17.981], [4.135, 9.417, 16.767], [6.128, 9.434, 17.063], [6.286, 8.468, 15.232], [6.47, 8.542, 22.618], [8.221, 0.534, 20.844], [4.721, 5.781, 20.851], [2.57, -0.594, 18.911], [9.968, -0.584, 21.143], [4.545, 3.109, 18.609], [6.469, 6.1, 22.669], [9.97, 6.102, 22.668], [4.727, 8.505, 20.657], [4.718, 3.254, 20.661], [2.97, -0.584, 21.142], [3.502, 7.184, 18.693], [9.396, 0.886, 16.888], [1.22, 0.529, 20.859], [9.981, 5.979, 16.539], [4.722, 7.25, 22.242], [8.176, 9.148, 16.901], [2.971, 8.543, 22.611], [8.221, 2.0, 22.238], [4.803, 6.078, 17.775], [6.696, 9.665, 18.97], [8.221, 3.258, 20.656], [6.475, 0.849, 22.667], [8.22, 7.251, 22.243], [9.969, 3.294, 22.614], [6.473, -0.586, 21.142], [10.366, 3.903, 16.99], [10.493, 2.207, 14.487], [7.216, 4.362, 14.018], [8.129, 8.082, 18.65], [9.918, 7.826, 15.65], [1.221, 2.002, 22.247], [3.89, 6.927, 15.987], [2.972, 4.664, 21.147], [9.966, 8.544, 22.615], [2.256, 3.381, 15.269], [3.129, 4.612, 19.005], [4.915, 0.19, 13.134], [1.351, 5.645, 15.511], [8.04, 7.592, 14.676], [5.252, 6.829, 14.69], [8.043, 2.005, 11.665], [3.971, 4.27, 11.633], [5.682, 4.973, 15.169], [4.02, 1.319, 15.242]]}, "run_times": ["melt and quench of 2 cells with the learned potential PET-MAD, 64 runs (152 atoms): 3,425 to 6,943 s each on 4 vCPUs (AMD EPYC, Intel Xeon).", "r²SCAN relaxation, 128 runs (152 atoms): 103 to 882 s each on 16 vCPUs (AMD EPYC, Intel Xeon).", "HSE06 single point, 4 runs (152 atoms): 341 to 690 s each on 16 vCPUs (AMD EPYC, Intel Xeon)."]}